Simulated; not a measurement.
{"formula": "C32H32CuN2O10", "space_group": "P-1", "property": "orbital make-up of the electronic states", "method": {"name": "r²SCAN+rVV10, with Löwdin's projections of the states", "program": "our DFT code", "known_error": "In our tests on 61 crystals, our DFT code and VASP agreed within 0.05 eV on a centre and 1 point on a share nine times in ten, but another choice of orbitals often changes a share by 10 to 60% of itself, and typically moves a centre by 0.1 eV, or by 0.3 for an early metal's d and 0.7 for a metal's p."}, "notes": ["Our DFT code projects the states on free atoms' orbitals, made orthogonal by Löwdin's method, and our own script averages over energy, so counts and shares are approximate.", "A shell's centre is the mean energy of the middle 80% of its filled states, over all its element's atoms, and its marks are the means around their 10% and 90% points. Its count includes its share of the bonds, so a formally empty shell has one too.", "Energies are from the valence-band top, and states are counted down to −12 eV. A shell may have gaps between its marks, so its centre is a mean and needn't be a level. Weight in a distant band can pull a mark far out, and the centre too.", "The shares of the highest filled and the lowest empty state are means over any states that are degenerate with them. Those within 0.3 eV can differ, since a flatter band nearby can outweigh that state.", "The rest of the states lies in shells that aren't named, such as most elements' outer s, or in no orbital, as between the atoms. Most metals' empty p shells aren't projected on, so their neighbours' counts and shares take in part of that weight.", "The remaining notes are on the crystal's structure and ground state.", "r²SCAN binds monovalent Cu in oxides too weakly against divalent Cu and the metal, by about 0.1 eV for each Cu atom in our test against measurement. So it makes Cu₂O unstable against CuO and Cu, though the real one is stable.", "Without a U, the gap in r²SCAN+rVV10 of a compound with moments on an open d shell can be several times too narrow.", "r²SCAN+rVV10 can choose the wrong magnetic order, or give one to a crystal that really has none."], "caution": "Some of these results are doubtful; see the notes after them.", "values": {"filled_shells": {"N 2p": {"electrons_per_atom": 3.6, "centre_eV": -5.5, "lower_mark_eV": -10.6, "upper_mark_eV": -2.2}, "H 1s": {"electrons_per_atom": 0.6, "centre_eV": -6.11, "lower_mark_eV": -9.9, "upper_mark_eV": -3.2}, "Cu 3d": {"electrons_per_atom": 9.3, "centre_eV": -2.24, "lower_mark_eV": -4.5, "upper_mark_eV": -0.9}, "C 2p": {"electrons_per_atom": 2.7, "centre_eV": -5.19, "lower_mark_eV": -9.4, "upper_mark_eV": -1.6}, "O 2p": {"electrons_per_atom": 4.7, "centre_eV": -4.08, "lower_mark_eV": -8.1, "upper_mark_eV": -1.4}}, "shares_within_0.3_eV_of_the_valence_band_top_percent": {"O 2p": 33, "Cu 3d": 32, "N 2p": 18, "C 2p": 7, "H 1s": 2, "the rest": 8}, "shares_within_0.3_eV_of_the_conduction_band_bottom_percent": {"C 2p": 61, "N 2p": 17, "Cu 3d": 13, "O 2p": 4, "the rest": 4}, "shares_of_the_highest_filled_state_percent": {"O 2p": 33, "Cu 3d": 32, "N 2p": 18, "C 2p": 7, "H 1s": 2, "the rest": 8}, "shares_of_the_lowest_empty_state_percent": {"C 2p": 79, "N 2p": 18, "the rest": 3}, "other_spins_edge_below_the_valence_band_top_eV": 0.57, "other_spins_edge_above_the_conduction_band_bottom_eV": 0.03, "top_and_bottom_have_opposite_spins": false}, "structure": {"cell": {"a": 5.739, "b": 10.925, "c": 11.958, "alpha": 78.21, "beta": 77.85, "gamma": 78.41}, "sites": [["N", "2i", 0.1535, 0.1519, 0.9855], ["H", "2i", 0.0639, 0.0538, 0.3522], ["H", "2i", 0.0847, 0.7398, 0.118], ["H", "2i", 0.0589, 0.4612, 0.8747], ["H", "2i", 0.174, 0.0318, 0.592], ["H", "2i", 0.2093, 0.845, 0.4652], ["H", "2i", 0.2553, 0.2283, 0.5375], ["H", "2i", 0.3238, 0.4574, 0.2552], ["H", "2i", 0.3557, 0.8596, 0.3197], ["H", "2i", 0.3754, 0.4266, 0.5514], ["H", "2i", 0.3336, 0.5724, 0.9146], ["H", "2i", 0.3845, 0.7033, 0.635], ["H", "2i", 0.3321, 0.2322, 0.3229], ["H", "2i", 0.4079, 0.0595, 0.0875], ["H", "2i", 0.4466, 0.658, 0.2686], ["H", "2i", 0.4194, 0.8604, 0.7062], ["H", "2i", 0.4185, 0.7534, 0.917], ["Cu", "1a", 0, 0, 0], ["C", "2i", 0.0032, 0.0316, 0.6532], ["C", "2i", 0.0335, 0.4978, 0.6496], ["C", "2i", 0.0566, 0.0125, 0.7747], ["C", "2i", 0.0597, 0.2626, 0.9266], ["C", "2i", 0.1055, 0.7294, 0.3665], ["C", "2i", 0.1039, 0.6173, 0.661], ["C", "2i", 0.1269, 0.2959, 0.5842], ["C", "2i", 0.143, 0.3739, 0.9219], ["C", "2i", 0.1817, 0.8503, 0.3762], ["C", "2i", 0.1984, 0.5269, 0.3005], ["C", "2i", 0.1961, 0.408, 0.5918], ["C", "2i", 0.2664, 0.6391, 0.3083], ["C", "2i", 0.3374, 0.1499, 0.0399], ["C", "2i", 0.3336, 0.3735, 0.9781], ["C", "2i", 0.417, 0.492, 0.9712], ["C", "2i", 0.4323, 0.2569, 0.0377], ["O", "2i", 0.0359, 0.2993, 0.2917], ["O", "2i", 0.1044, 0.9358, 0.1499], ["O", "2i", 0.2482, 0.9453, 0.8005], ["O", "2i", 0.3323, 0.6247, 0.6189], ["O", "2i", 0.485, 0.1949, 0.3495]], "relaxed_in": "r²SCAN+rVV10", "starting_structure": "a measured one from the Crystallography Open Database"}, "ground_state": {"method": "r²SCAN+rVV10", "program": "our DFT code", "energy_above_hull_meV_per_atom": 163, "magnetic_order": "ferromagnetic", "kind_of_order_is_decided_in_this_method": false}, "notes_on_the_results": {"notes": ["What a shell has below the lowest energy that is counted, as in the 2s bands of N, O and F, is left out, so its count can be short. That limit may run through a band here, so the marks and centres of N 2p may depend on it.", "The remaining notes are on the crystal's structure and ground state.", "Its volume ends 6% smaller than in the measured structure from which it began. The calculation leaves out thermal and zero-point expansion.", "The magnetic order is undecided, since the lowest states are too close to rank with confidence."]}, "run_times": {"this_property": ["Our DFT code, r²SCAN+rVV10 single point with density of states (77 atoms, 45 k-points, 300-point k-mesh for the density of states, spin-polarised): 7.1 min on 16 vCPUs (AMD EPYC)."]}}